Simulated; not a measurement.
{"formula": "K2UCl6", "space_group": "P-1", "property": "magnetic ordering temperature, exchange couplings and magnons", "method": {"name": "r²SCAN+U (U = 1 eV on uranium) fit to collinear orders' energies, with a classical Monte Carlo", "program": "The DFT code and UppASD 6.0.2", "known_error": "Our tests had too few crystals with such spins to give its error."}, "notes": ["These values belong to the calculated collinear order, which may well not be the real one, and another order would have others.", "The couplings are from the energies of collinear orders, with the relaxed crystal held. 20 runs were made, in cells of up to 36 atoms. The k-meshes have 12 to 18 points.", "The remaining notes are on the crystal's structure and ground state.", "The ground state's moments on uranium are the spins alone, without the orbital moments that spin–orbit coupling brings. The real moments on uranium, and their order, may be quite different, or they may vanish.", "An order of f orbitals can distort a crystal far more here than it really does.", "In our tests on UO₂, CeO₂ and CeF₃, the gap in r²SCAN+U was about 1 to 3 eV too narrow (against the measured gaps in Chen and Kaltsoyannis, J. Phys. Chem. C 126, 11426, 2022; Lukens et al., Chemical Science, 2023; and Itoh et al., Journal of Luminescence, 2009).", "With spin–orbit coupling a gap in r²SCAN+U is usually too narrow, so it needn't be nearer the real one than the gap without.", "r²SCAN+U can choose the wrong magnetic order, or give one to a crystal that really has none."], "caution": "The crystal's structure or ground state is in some doubt; see the notes after the results.", "values": {"curie_temperature_K": null}, "structure": {"cell": {"a": 6.381, "b": 7.552, "c": 7.636, "alpha": 60.4, "beta": 65.81, "gamma": 80.97}, "sites": [["K", "2i", 0.1574, 0.6738, 0.6144], ["U", "1a", 0, 0, 0], ["Cl", "2i", 0.2235, 0.0738, 0.1815], ["Cl", "2i", 0.2289, 0.6789, 0.0012], ["Cl", "2i", 0.2805, 0.2538, 0.5935]], "relaxed_in": "r²SCAN+U (U = 1 eV on uranium)", "starting_structure": "a calculated one, made by putting other elements into a structure from the Materials Project or the Crystallography Open Database and relaxing it with the learned potential PET-OMat"}, "ground_state": {"method": "r²SCAN+U", "program": "dft", "energy_above_hull_meV_per_atom": 9, "magnetic_order": "ferromagnetic", "kind_of_order_is_decided_in_this_method": false}, "notes_on_the_results": {"notes": ["Because of the f moments of U, none of the figures below is given as a value.", "They are fitted to E = −Σ J e·e over pairs of unit vectors, so a positive J favours parallel spins. There are 7 couplings, out to 9.1 Å, which take in those of longer bonds. Of the couplings, 2 are too small to tell from none, and taken as none. The fit misses the energies by 0.00 meV per spin, where those energies span 0.03 meV per spin. The spins are U 2.0 μB, by the orders' net moments. Spin–orbit coupling is left out, and the functional describes the f moments of U badly, so what follows may be far from the truth.", "No coupling reaches 0.01 meV, so its spins are as good as free, and there are no values.", "The remaining notes are on the crystal's structure and ground state.", "The crystal's relaxation moved far from the starting structure.", "The crystal's relaxation began in space group C2/m with 9 atoms in the primitive cell, and didn't keep that symmetry.", "The crystal lies 9 meV per atom above another structure of this formula, one from Alexandria in space group P2_1/c.", "The magnetic order is undecided, since the lowest states are too close to rank with confidence."]}, "run_times": {"this_property": ["r²SCAN+U single point, 20 runs (spin-polarised): from 14 s (18 atoms, 18 k-points) to 85 s (36 atoms, 12 k-points) on 16 vCPUs, summing to 13 min."]}}